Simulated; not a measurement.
{"formula": "Sc2Pt2Zn15", "space_group": "R-3m", "property": "Bader charges", "method": {"name": "r²SCAN, with Bader's analysis of the density", "program": "our DFT code", "known_error": "In our tests on over 100 crystals, our DFT code's and VASP's mean charges of an element differed by 0.01 e in the median, and by about 0.3 e at most, in perchlorates, where our DFT code's match a calculation with all the electrons."}, "notes": ["Sites are numbered by element in the order of the structure's list, and are given only where an element's atoms differ by 0.05 e or more.", "A Bader charge is not an oxidation state: in a salt it's usually smaller, and in an alloy it also counts how the atoms share the space.", "Our own script averages the atoms' charges, and gives any maximum of the density on a bond between two like atoms of a non-metal or metalloid to those atoms.", "Electrons between the atoms, as in an electride, count as an atom's unless the density has a maximum there.", "The values leave out spin–orbit coupling."], "structure": {"cell": {"a": 8.783, "c": 12.8}, "sites": [["Sc", "6c", 0, 0, 0.3332], ["Pt", "6c", 0, 0, 0.1142], ["Zn", "9d", 0.5, 0, 0.5], ["Zn", "18f", 0.2912, 0, 0], ["Zn", "18h", 0.1616, 0.8384, 0.4828]], "relaxed_in": "r²SCAN", "starting_structure": "a calculated one from the Alexandria database"}, "values": {"mean_charges_e": {"Sc": 1.59, "Pt": -1.09, "Zn": -0.07}, "charges_of_unlike_sites_e": {"Zn1": 0.09, "Zn2": -0.1, "Zn3": -0.11}, "mean_basin_volumes_Å3": {"Sc": 12.6, "Pt": 21.1, "Zn": 14.5}}, "ground_state": {"method": "r²SCAN", "program": "our DFT code", "energy_above_hull_meV_per_atom": 43, "magnetic_order": "none"}, "run_times": {"this_property": ["Our DFT code, r²SCAN single point with Bader charges (19 atoms, 400 k-points): 27 s on 16 vCPUs (Intel Xeon)."]}}